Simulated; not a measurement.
{"formula": "BaRhGa2", "space_group": "Pmmn", "property": "optical response and colour of a metal", "method": {"name": "r²SCAN", "program": "dft", "known_error": "In our tests on 21 metals, its reflectance near 633 nm missed the measured one by 4 percentage points in the median, but by 19 to 28 in copper, TiN and AuAl₂, and in an earlier test by 38 in VN."}, "notes": ["The spectrum is that of independent particles, without local fields or spin–orbit coupling. The free electrons' damping isn't calculated, but taken as 0.1 eV. The transitions between bands are smeared by 0.1 eV, and their lifetimes, which would smooth peaks and dips, are left out.", "A reflectance is a flat surface's at normal incidence, and the colour is that of its mirror reflection in daylight. They and ε are means over polarisations. The film is free-standing and has that mean ε, and the sunlight is AM1.5G. The sphere is far smaller than the wavelength, and a value for a range is a mean over photon energy. The dip is the lowest clear local minimum from 390 to 750 nm, and its place is only rough.", "The lowest plasmon is taken as the first energy at which ε₁ rises through zero with an ε₂ under 2, or under 5 if that zero is sharp. The strongest peak of energy loss can lie far higher. Over 8 eV ε₁ often grazes zero, so the plasmon can be many eV wide, and another zero could have counted. Its energy hasn't been tested against measurement."], "caution": "The crystal's structure or ground state is in some doubt; see the notes after the results.", "values": {"unscreened_plasma_energy_of_free_electrons_eV": 3.75, "least_unscreened_plasma_energy_over_polarisations_eV": 2.06, "polarisation_of_plasmon_and_onset": "along a", "lowest_plasmon_eV": 11.46, "interband_onset_eV": null, "reflectance_percent": {"450 nm": 54, "550 nm": 48, "633 nm": 53, "650 nm": 53}, "permittivity_at_633_nm": {"ε1": -1.6, "ε2": 11}, "dip_in_reflectance": {"wavelength_nm": 560, "reflectance_percent": 47}, "interband_ε2": {"0.5 eV": 49, "0.75 eV": 59, "1 eV": 29, "1.25 eV": 18, "1.5 eV": 12, "2 eV": 11, "3 eV": 5.5, "5 eV": 4.3}, "plasmonic_quality_−ε1/ε2_at_633_nm": 0.14, "colour_CIELAB": {"L*": 76, "a*": 1, "b*": -4, "C*": 4}, "sunlight_absorbed_by_an_opaque_piece_percent": 43, "daylight_through_a_10_nm_film_percent": 37, "width_of_hyperbolic_range_eV": 0.19, "absorption_of_a_small_sphere_in_water_um2_per_um3": {"400 to 700 nm": 26, "700 to 1350 nm": 6.1}, "mean_interband_ε2_from_800_to_2500_nm": 33}, "structure": {"origin_choice": 2, "cell": {"a": 4.21, "b": 6.991, "c": 6.43}, "sites": [["Ba", "2a", 0.25, 0.25, 0.1016], ["Rh", "2b", 0.25, 0.75, 0.3777], ["Ga", "4e", 0.25, 0.0464, 0.6135]], "relaxed_in": "r²SCAN", "starting_structure": "a calculated one from the Alexandria database"}, "ground_state": {"method": "r²SCAN", "program": "dft", "energy_above_hull_meV_per_atom": 76, "magnetic_order": "none"}, "notes_on_the_results": {"notes": ["The free electrons' plasma energy is 3.75 eV (4.9 along a, 3.8 along b and 2.1 along c). The plasmon is given for light polarised along a, where the crystal conducts best. That polarisation's ε₁ first rises through zero at 3.27 eV, but with an ε₂ of 3.8 that is too damped to count as a plasmon. With such a loss a zero counts only if its width is under a fifth of its energy, and this one's width is 0.84 eV. The lowest zero that is sharp, or has little loss, is the plasmon at 11.46 eV.", "Up to 8 eV, the mean ε₂ of the transitions between bands has local peaks of 13 at 2.4 eV, 7.1 at 3.7 eV and 6.2 at 6.4 eV. For light polarised along a, the ε₂ of the transitions between bands is already over 1 at 0.3 eV, the lowest energy that is looked at, so no onset is given. A clear window, in which it stays under 1 just above the plasmon, is looked for only where the plasmon lies under 5 eV.", "At 633 nm, by axis, ε is −11 + 10i along a, −2.1 + 11i along b and 8.3 + 12i along c. Depending on the polarisation, it reflects 70% along a, 48% along b and 39% along c, a contrast of 30 points by the unrounded values.", "Between 0.5 and 5 eV, a small sphere of it in water absorbs with its most prominent peak at 3.00 eV, where its cross-section for each volume is 57 μm² per μm³ and ε is −2.7 + 3.3i for the polarisation that absorbs most. By 5 eV that cross-section has risen further, to 68. The sphere's plasmon needs ε₁ near −3.5 and a small ε₂.", "From 1.61 eV to 1.80 eV the crystal is hyperbolic: ε₁ is negative for one polarisation and positive for another, and in both larger in size than ε₂. The loss matters least at 1.72 eV, where ε is −15 + 10i along a, −3.4 + 9.9i along b and 9.3 + 8.4i along c. Its lower end is set by the positive ε₁, and just beyond it ε is 7.9 + 7.9i along c. Its upper end is set by the positive ε₁, and just beyond it ε is 9.8 + 9.9i along c.", "The remaining notes are on the crystal's structure and ground state.", "Another structure of this formula, one built by analogy with a form of BaRhIn₂, in space group Cmcm, lies 20 meV per atom below the crystal."]}, "run_times": {"this_property": ["r²SCAN single point with independent-particle optics (8 atoms, 320 k-points, 160-point k-mesh for the optics, 130 bands, k·p interpolation between the k-points): 91 s on 4 vCPUs (Intel Xeon)."]}}